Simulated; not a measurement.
{"material": "amorphous SiO₂/largely crystalline HfO₂ with an oxide layer of 75% Sc and 25% C", "family": "dipole layers between amorphous silica and largely crystalline hafnia", "design": {"dopant": "Sc", "codopant": "C", "share": 25}, "added_cations_1e14_per_cm2": {"C": 1.81, "Sc": 5.44}, "method": "Learned potentials made this structure. NEP89 quenched the two films, and PET-MAD relaxed them, and then, with every mass set to 25 u, melted the middle of the stack at 5000 K, held it at 3200 K for 4.5 ps, cooled it to 1400 K in 9 ps and then to 100 K, and relaxed it. r²SCAN at 500 eV (PAW, Γ point, dipole correction) then relaxed it for up to 12 steps, towards 0.12 eV/Å. Atoms tagged 0 stayed where the potentials put them, and those tagged 2 moved as one body. The undoped stacks' and crystalline oxides' values were calculated beforehand in the DFT code, with the same PAW files. A threshold shift is the vacuum step of a blank, which is the same stack with a layer of HfO₂, less this stack's. In trials with C alone, no chain of bonds joined the silica to the hafnia in 12 of 16 cells. The shift of such a cell is that of two separate faces with the oxide between them, and not of a bonded gate stack. About half of the carbon was free CO₂.", "check_against_measurements": "This method missed its check: for six elements, differences between mean shifts were 0.32 V off, where 0.25 was allowed and predicting no change gives 0.44. That supports a large change's direction, and not its size. The other quantities are unchecked. No measured shift was compared for C. Measured with Sc alone, in other stacks: −0.05 V for a whole film of its oxide, with fixed charge taken out (Adachi et al., ECS Transactions 11(4), 157, 2007).", "limits": "There is no silicon channel, gate metal or fixed charge, and the layer was put at the interface by hand. The potentials have no explicit long-range electrostatics. PET-MAD's energies favour large dipoles more than r²SCAN's do, so it probably exaggerates differences between layers. The slab's free faces can set its gap. The melt's height is fixed by an assumed volume for each oxide, which the added thickness mostly repeats.", "note": "This is one small glass. Its step scatters from glass to glass by 0.6 to 1.2 V, depending on the layer, so only the mean of many is a prediction. A state's shares are as the DFT code divides it among the atoms, and another division would give other shares.", "zero_of_the_shifts": "The blank only adds HfO₂ to HfO₂, which should shift nothing, yet its vacuum step lies 0.26 ± 0.05 V from that of the stack with no layer, for an unknown cause. So the zero of these shifts is unsure by about that much, and those from the blank were mostly more negative than the measured ones. This layer's mean shift is negative from the blank and positive from the stack with no layer, so the calculation doesn't show which way it moves a threshold.", "threshold_shift_of_all_cells_V": {"mean": -0.112, "standard_error": 0.085, "cells": 128, "mean_from_the_stack_with_no_layer": 0.152}, "r2SCAN": {"vacuum_step_hafnia_less_silica_eV": -2.411, "slab_gap_eV": 3.908, "highest_filled_state_shares": {"O": 0.95, "Si": 0.02, "Hf": 0.0, "C": 0.0, "Sc": 0.03}, "lowest_empty_state_shares": {"O": 0.38, "Si": 0.0, "Hf": 0.4, "C": 0.0, "Sc": 0.22}, "threshold_shift_V": 0.587, "largest_force_left_eV_per_angstrom": 0.153, "dopants": {"C": {"effective_coordination_number": 2.49, "oxygen_bond_angstrom": 1.226, "share_of_its_oxygens_on_Si": 0.2, "share_of_its_oxygens_on_Hf": 0.4}, "Sc": {"effective_coordination_number": 4.33, "oxygen_bond_angstrom": 2.045, "share_of_its_oxygens_on_Si": 0.35, "share_of_its_oxygens_on_Hf": 0.57}}, "Si_O_Si_bridges": 44, "oxygens_on_one_Si": 8, "O_O_bonds": 0}, "structure_from_the_learned_potentials": {"cell_angstrom": [10.5, 10.5, 29.0], "elements": "O Si O O O O O O Si Si O O O Si O O O Si O O Si O O O Si Si O Si Si Si Si O O O O O O Si Si O Si O Si O O O O O Si Si O O O Si O O O Si O O Si O Si O O Si Si O O O O O Hf O O O Hf O O O O O O O O O Hf O Hf O O O O O O O Hf O O O O O Hf O Hf O O O Hf O Hf Hf Hf O O O Hf O Hf Hf O O O Hf Hf O Hf O Hf O O Hf O O O Hf O Hf Hf Hf O Hf O O O C O O O O O Sc Sc Sc O C O Sc Sc O Sc O O O O", "tags": "110000110001111101010001101100011000100010010101110001001001010101101000212111222211222212122122111221111212222212121111211221222122111112122111111111111111111111111", "positions_angstrom": [[0.548, 3.075, 9.854], [0.668, 1.466, 9.291], [7.84, 9.416, 5.661], [8.157, 5.403, 7.45], [1.144, 0.239, 5.908], [3.814, 4.537, 5.648], [6.641, 6.985, 11.284], [6.867, 0.897, 9.648], [5.002, 1.686, 6.184], [2.759, 5.348, 6.611], [5.724, 2.92, 5.438], [4.573, 0.628, 12.026], [5.095, 9.404, 10.192], [4.947, 9.606, 11.798], [8.283, 2.898, 13.683], [6.846, 4.666, 12.18], [7.448, 3.324, 8.959], [10.482, 4.38, 10.83], [1.737, 1.59, 8.03], [3.684, 8.794, 12.408], [8.158, 5.497, 5.823], [0.932, 2.723, 5.71], [3.029, 6.828, 6.03], [9.218, 4.851, 9.9], [10.394, 7.556, 11.382], [9.995, 9.21, 8.714], [10.109, 8.24, 9.976], [5.731, 5.701, 11.529], [6.322, 9.556, 6.227], [4.019, 7.942, 6.645], [8.679, 4.283, 8.501], [5.22, 5.451, 9.988], [0.395, 5.986, 11.265], [1.177, 5.092, 6.51], [6.14, 9.698, 7.845], [0.122, 8.522, 5.665], [1.887, 10.489, 13.678], [4.744, 5.787, 8.507], [5.435, 4.437, 5.892], [9.903, 0.354, 8.763], [6.76, 3.684, 13.462], [5.652, 0.36, 5.567], [0.051, 3.935, 6.288], [5.702, 2.574, 13.013], [9.838, 3.474, 7.682], [5.181, 2.675, 10.34], [8.956, 8.503, 7.701], [1.035, 8.445, 12.093], [2.19, 8.965, 13.101], [6.208, 2.276, 9.126], [4.578, 7.365, 8.082], [5.369, 8.294, 5.813], [9.338, 4.465, 5.334], [7.491, 8.29, 11.558], [8.583, 6.984, 5.423], [2.973, 9.179, 6.555], [1.206, 0.794, 10.655], [1.333, 9.26, 6.512], [5.412, 1.902, 7.729], [3.15, 2.766, 12.114], [9.041, 8.372, 6.079], [6.429, 9.212, 12.447], [1.845, 1.586, 6.41], [7.66, 9.042, 10.11], [5.596, 4.886, 7.454], [4.631, 2.22, 11.827], [6.443, 9.863, 9.406], [3.397, 1.702, 6.001], [4.488, 5.821, 12.52], [3.217, 5.222, 8.194], [0.969, 8.95, 8.068], [6.674, 5.241, 5.193], [6.405, 7.728, 23.38], [3.348, 9.494, 16.414], [10.361, 5.99, 23.754], [9.276, 5.986, 20.11], [7.893, 9.657, 18.116], [1.234, 2.445, 19.498], [2.303, 9.486, 23.801], [5.108, 9.477, 23.75], [2.621, 4.23, 21.977], [10.402, 4.241, 21.79], [6.519, 9.304, 19.552], [4.06, 4.371, 17.989], [2.303, 5.98, 23.795], [7.877, 0.731, 21.989], [6.403, 0.729, 23.377], [7.549, 9.482, 23.807], [0.136, 4.194, 19.644], [10.408, 0.732, 21.793], [6.387, 4.29, 14.889], [10.353, 2.493, 23.744], [2.627, 0.731, 21.986], [10.052, 6.954, 15.474], [5.158, 7.722, 21.792], [7.88, 7.735, 21.996], [2.748, 9.424, 18.454], [4.4, 6.448, 15.595], [6.689, 0.938, 18.159], [5.151, 4.227, 21.784], [2.297, 2.485, 23.796], [3.858, 0.752, 18.342], [5.33, 0.767, 19.668], [1.507, 7.668, 18.123], [0.946, 3.762, 15.835], [10.41, 7.747, 21.801], [6.704, 4.084, 18.038], [7.874, 4.237, 21.984], [3.741, 5.98, 22.267], [7.544, 2.482, 23.795], [8.992, 5.985, 22.28], [1.154, 4.234, 23.374], [2.656, 6.006, 18.486], [5.156, 0.724, 21.789], [1.29, 9.446, 19.959], [5.106, 5.973, 23.746], [5.377, 7.673, 19.779], [9.267, 9.514, 20.053], [0.028, 7.773, 19.649], [7.989, 5.902, 18.413], [5.102, 2.48, 23.743], [4.053, 9.425, 20.147], [6.771, 9.17, 16.619], [1.159, 7.735, 23.384], [1.154, 0.734, 23.378], [1.288, 5.891, 19.919], [3.743, 9.481, 22.272], [7.549, 5.978, 23.805], [8.987, 2.486, 22.27], [10.312, 2.309, 14.503], [10.359, 9.493, 23.764], [3.738, 2.481, 22.266], [4.022, 2.586, 20.066], [2.025, 4.792, 14.745], [3.983, 5.944, 20.114], [7.941, 2.48, 18.622], [6.545, 2.531, 20.077], [6.399, 4.23, 23.372], [0.14, 0.624, 19.552], [8.996, 9.486, 22.284], [2.628, 7.733, 21.989], [5.337, 4.188, 19.682], [9.283, 2.484, 20.153], [6.57, 6.003, 19.861], [8.944, 7.863, 12.175], [10.313, 8.069, 15.566], [4.114, 7.675, 18.188], [6.502, 6.604, 17.229], [9.392, 4.152, 15.208], [1.306, 0.232, 17.798], [9.218, 4.203, 18.173], [5.083, 8.184, 16.382], [1.377, 1.979, 12.2], [5.538, 5.027, 16.444], [8.98, 7.736, 18.187], [9.312, 3.132, 14.44], [9.185, 0.834, 18.088], [3.23, 6.19, 13.988], [1.934, 0.191, 15.756], [0.123, 3.592, 12.215], [2.8, 2.467, 18.241], [0.009, 9.212, 15.71], [2.221, 7.863, 14.278], [2.153, 2.203, 16.212], [1.408, 4.469, 17.741]]}, "structure_after_r2SCAN": {"cell_angstrom": [10.5, 10.5, 29.0], "elements": "O Si O O O O O O Si Si O O O Si O O O Si O O Si O O O Si Si O Si Si Si Si O O O O O O Si Si O Si O Si O O O O O Si Si O O O Si O O O Si O O Si O Si O O Si Si O O O O O Hf O O O Hf O O O O O O O O O Hf O Hf O O O O O O O Hf O O O O O Hf O Hf O O O Hf O Hf Hf Hf O O O Hf O Hf Hf O O O Hf Hf O Hf O Hf O O Hf O O O Hf O Hf Hf Hf O Hf O O O C O O O O O Sc Sc Sc O C O Sc Sc O Sc O O O O", "tags": "110000110001111101010001101100011000100010010101110001001001010101101000212111222211222212122122111221111212222212121111211221222122111112122111111111111111111111111", "positions_angstrom": [[0.525, 2.953, 10.005], [0.682, 1.396, 9.266], [7.84, 9.416, 5.661], [8.157, 5.403, 7.45], [1.144, 0.239, 5.908], [3.814, 4.537, 5.648], [6.792, 6.953, 11.221], [6.862, 0.905, 9.649], [5.002, 1.686, 6.184], [2.759, 5.348, 6.611], [5.724, 2.92, 5.438], [4.644, 0.63, 12.02], [5.12, 9.382, 10.192], [4.984, 9.603, 11.791], [8.156, 2.815, 13.659], [6.897, 4.623, 12.092], [7.448, 3.324, 8.959], [10.473, 4.378, 10.883], [1.737, 1.59, 8.03], [3.706, 8.813, 12.436], [8.158, 5.497, 5.823], [0.932, 2.723, 5.71], [3.029, 6.828, 6.03], [9.251, 4.824, 9.904], [10.408, 7.552, 11.33], [9.995, 9.21, 8.714], [10.064, 8.159, 9.912], [5.832, 5.703, 11.453], [6.322, 9.556, 6.227], [4.019, 7.942, 6.645], [8.679, 4.283, 8.501], [5.289, 5.441, 9.948], [0.409, 5.98, 11.278], [1.177, 5.092, 6.51], [6.14, 9.698, 7.845], [0.122, 8.522, 5.665], [1.794, 10.639, 13.388], [4.744, 5.787, 8.507], [5.435, 4.437, 5.892], [9.903, 0.354, 8.763], [6.715, 3.716, 13.415], [5.652, 0.36, 5.567], [0.051, 3.935, 6.288], [5.58, 2.661, 13.035], [9.838, 3.474, 7.682], [5.187, 2.684, 10.33], [8.956, 8.503, 7.701], [1.12, 8.46, 11.88], [2.139, 9.092, 12.954], [6.206, 2.281, 9.114], [4.578, 7.365, 8.082], [5.369, 8.294, 5.813], [9.338, 4.465, 5.334], [7.547, 8.302, 11.545], [8.583, 6.984, 5.423], [2.973, 9.179, 6.555], [1.297, 0.66, 10.553], [1.333, 9.26, 6.512], [5.412, 1.902, 7.729], [3.11, 2.735, 12.015], [9.041, 8.372, 6.079], [6.442, 9.159, 12.446], [1.845, 1.586, 6.41], [7.692, 9.094, 10.12], [5.596, 4.886, 7.454], [4.61, 2.226, 11.794], [6.457, 9.872, 9.397], [3.397, 1.702, 6.001], [4.572, 5.868, 12.407], [3.217, 5.222, 8.194], [0.969, 8.95, 8.068], [6.674, 5.241, 5.193], [6.211, 7.839, 22.978], [3.155, 9.728, 16.086], [10.168, 6.1, 23.351], [9.089, 6.115, 19.739], [7.7, 9.774, 17.675], [1.038, 2.592, 19.178], [2.109, 9.596, 23.398], [4.914, 9.588, 23.347], [2.428, 4.341, 21.574], [10.208, 4.352, 21.388], [6.292, 9.396, 19.089], [3.85, 4.543, 17.592], [2.11, 6.09, 23.392], [7.684, 0.842, 21.587], [6.21, 0.839, 22.974], [7.356, 9.593, 23.404], [-0.057, 4.317, 19.251], [10.215, 0.843, 21.391], [6.391, 4.438, 14.799], [10.16, 2.604, 23.342], [2.434, 0.841, 21.583], [10.104, 7.068, 15.206], [4.965, 7.833, 21.389], [7.686, 7.846, 21.593], [2.54, 9.567, 18.115], [4.445, 6.74, 15.191], [6.504, 1.05, 17.752], [4.957, 4.338, 21.382], [2.104, 2.595, 23.393], [3.704, 0.866, 17.988], [5.174, 0.84, 19.277], [1.242, 7.819, 17.739], [0.934, 3.953, 15.432], [10.216, 7.857, 21.398], [6.504, 4.28, 17.686], [7.68, 4.347, 21.581], [3.548, 6.09, 21.865], [7.351, 2.592, 23.393], [8.798, 6.096, 21.877], [0.96, 4.345, 22.971], [2.42, 6.156, 18.093], [4.963, 0.835, 21.386], [1.065, 9.593, 19.574], [4.913, 6.084, 23.343], [5.195, 7.703, 19.291], [9.051, 9.642, 19.652], [-0.188, 7.918, 19.253], [7.766, 6.028, 18.166], [4.909, 2.591, 23.34], [3.859, 9.526, 19.755], [6.638, 9.298, 16.148], [0.966, 7.846, 22.981], [0.961, 0.845, 22.976], [1.086, 6.023, 19.534], [3.55, 9.592, 21.87], [7.356, 6.089, 23.402], [8.794, 2.596, 21.868], [10.179, 2.276, 14.504], [10.166, 9.604, 23.362], [3.544, 2.592, 21.863], [3.82, 2.716, 19.679], [2.148, 5.053, 14.558], [3.78, 6.07, 19.697], [7.736, 2.608, 18.209], [6.35, 2.641, 19.66], [6.206, 4.34, 22.97], [-0.084, 0.784, 19.173], [8.802, 9.596, 21.882], [2.435, 7.844, 21.586], [5.126, 4.305, 19.302], [9.072, 2.583, 19.747], [6.407, 6.049, 19.68], [9.012, 7.923, 12.18], [10.299, 8.199, 15.293], [3.785, 7.838, 17.798], [6.071, 6.899, 17.325], [9.384, 4.283, 14.858], [1.167, 0.514, 17.48], [8.996, 4.343, 17.829], [4.865, 8.464, 16.042], [1.346, 1.961, 12.003], [5.31, 5.25, 16.173], [8.751, 7.838, 17.819], [9.23, 3.132, 14.32], [8.995, 0.956, 17.687], [3.199, 6.465, 13.662], [1.739, 0.423, 15.454], [0.139, 3.637, 12.294], [2.589, 2.54, 17.893], [-0.126, 9.365, 15.419], [2.072, 8.059, 14.185], [2.112, 2.394, 15.844], [1.187, 4.587, 17.371]]}, "run_times": ["melt and quench of 2 cells with the learned potential PET-MAD, 64 runs (165 atoms): 2,082 to 5,912 s each on 4 vCPUs (AMD EPYC, Intel Xeon).", "r²SCAN relaxation, 128 runs (165 atoms): 123 to 1,053 s each on 16 vCPUs (AMD EPYC, Intel Xeon).", "HSE06 single point, 4 runs (165 atoms): 531 to 640 s each on 16 vCPUs (AMD EPYC, Intel Xeon)."]}